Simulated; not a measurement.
{"material": "amorphous Hf₅₈Sr₃₁Ta₁₁ oxide", "nominal_atomic_percent": {"Hf": 21.13, "O": 63.57, "Sr": 11.29, "Ta": 4.01}, "how_its_cells_were_made": "The learned potential PET-MAD-S 1.6 cooled 6 melts of about 99 atoms (starting temperature 4300 to 4500 K) at 94 to 99 K/ps, with its pressure corrected to DFT's, to 45% of their starting temperature, and then to 300 K in a few ps. VASP, in r²SCAN+rVV10 without spin, then relaxed each glass's atoms and volume at 0 K. Springs kept the hot anions from pairing. So fast a quench leaves more disorder than a real glass has, and the composition may really crystallise or unmix.", "cell": "Number 3 of 6. One cell's values scatter about the glass's.", "atoms_in_the_cell": {"Hf": 21, "O": 64, "Sr": 12, "Ta": 4}, "structure": {"method": "A learned potential's quench, last relaxed in r²SCAN+rVV10 by our DFT code.", "cubic_cell_side_angstrom": 11.344, "positions_angstrom": {"Hf": [[2.43, 0.68, 7.03], [1.04, 9.33, 1.61], [6.0, 11.12, 7.43], [0.34, 1.15, 0.92], [1.41, 9.1, 5.41], [5.16, 2.59, 8.99], [4.22, 8.0, 3.39], [6.37, 7.65, 6.22], [7.95, 8.11, 9.54], [0.01, 9.94, 9.45], [10.69, 7.08, 11.08], [6.76, 0.72, 1.85], [5.13, 6.26, 9.18], [4.72, 2.4, 4.55], [8.56, 4.77, 8.75], [3.5, 6.8, 0.45], [5.88, 10.27, 10.62], [7.71, 9.4, 3.98], [6.05, 4.04, 6.55], [3.29, 8.94, 8.48], [9.25, 9.92, 1.16]], "O": [[9.24, 10.22, 5.25], [8.9, 8.0, 0.03], [5.89, 9.06, 3.04], [3.38, 7.22, 9.74], [2.93, 8.45, 1.62], [5.13, 0.07, 0.87], [4.79, 7.18, 5.11], [9.62, 6.42, 9.44], [10.87, 0.3, 10.47], [7.65, 7.51, 4.64], [1.52, 2.42, 0.02], [3.92, 2.86, 2.85], [4.53, 2.91, 10.73], [4.3, 4.03, 5.64], [10.8, 10.83, 2.01], [4.68, 6.48, 2.14], [2.25, 6.34, 3.71], [0.82, 1.92, 7.26], [8.23, 11.1, 2.83], [7.98, 4.96, 2.13], [7.74, 10.94, 0.23], [3.05, 9.37, 4.32], [3.31, 1.25, 5.31], [7.0, 3.45, 8.31], [0.56, 7.92, 9.63], [9.98, 3.1, 8.67], [1.17, 1.55, 2.73], [9.3, 9.72, 9.22], [5.92, 0.71, 9.35], [5.89, 0.95, 3.66], [8.22, 0.25, 7.42], [0.4, 7.27, 1.55], [2.16, 8.08, 6.99], [3.37, 1.91, 8.41], [10.13, 2.44, 1.39], [5.8, 1.69, 6.69], [4.08, 10.55, 7.33], [6.77, 9.73, 8.77], [9.56, 4.95, 6.98], [6.8, 3.43, 4.83], [6.89, 5.77, 6.62], [4.05, 9.84, 10.11], [1.87, 10.98, 0.92], [8.32, 8.08, 7.36], [8.31, 3.84, 10.59], [1.2, 10.98, 5.75], [2.32, 5.34, 0.4], [6.71, 9.8, 5.95], [0.93, 4.69, 7.31], [10.88, 9.56, 7.33], [8.82, 8.59, 2.52], [0.57, 8.96, 3.51], [1.81, 10.55, 8.66], [5.16, 5.82, 11.09], [7.37, 2.45, 1.3], [6.38, 8.36, 10.87], [5.0, 7.81, 7.81], [10.35, 5.18, 0.46], [10.93, 5.21, 3.44], [7.13, 6.27, 9.2], [11.0, 9.22, 0.12], [10.05, 2.67, 5.49], [0.12, 7.34, 5.27], [4.56, 4.59, 8.26]], "Sr": [[3.17, 0.71, 10.62], [8.69, 5.19, 4.61], [11.07, 6.91, 7.54], [2.87, 5.82, 6.1], [1.68, 3.85, 2.22], [5.44, 4.02, 1.35], [7.94, 1.37, 5.2], [8.68, 1.26, 9.73], [3.31, 0.2, 2.91], [10.99, 0.65, 4.24], [7.04, 7.13, 1.54], [2.12, 3.96, 9.69]], "Ta": [[10.92, 3.35, 7.06], [9.03, 3.92, 0.96], [9.01, 9.85, 7.12], [0.48, 6.8, 3.48]]}}, "density": {"method": "The volume that VASP's r²SCAN+rVV10 gave after the learned potential's quench.", "known_error": "It was 4% from the measured density (root mean square) in 45 oxide glasses and dense films.", "g_per_cm3": 7.45}, "thermal_conductivity": {"method": "Calculated by the harmonic theory of Allen and Feldman, in r²SCAN+rVV10 without spin, by our plane-wave PAW DFT code. That relaxed the cell's atoms again at its volume, to 0.003 eV/Å, and found its force constants by perturbation theory, at 500 eV and Γ. They were interpolated to 4×4×4 wavevectors, with the long-ranged forces of the Born charges. A mode's diffusivity sums its couplings to the others by the heat flux, and we gave that sum's delta function a Gaussian's standard deviation of 0.95 meV, which is four spacings of the lower half of the modes. The modes have Bose–Einstein statistics, and the structure is frozen at every temperature. Anharmonicity, the long free paths of sound waves, any electrons' heat and a film's interfaces are left out.", "known_error": "It usually reads low, and it failed its check on films. For about 55 bulk oxide glasses at room temperature, it gave a median 0.8 of the measured value, and 0.65 to 1.1 for eight in ten. About a quarter of those were measured as diffusivities, which we multiplied by our own heat capacities. For 19 oxide and nitride films the median was 0.8 too, but that range was 0.5 to 1.6, and it predicted the changes between one laboratory's films no better than assuming none. In–Zn and In–Ga–Zn oxides read 0.45 to 0.75, and no oxide of Hf or Zr could be checked. Other temperatures are nearly unchecked, and the cold values can be much lower still, as Si₃N₄'s was at 100 K.", "at_300_k_w_per_m_k": 0.669, "along_x_y_and_z_at_300_k_w_per_m_k": [0.657, 0.678, 0.674], "by_temperature_w_per_m_k": {"100 K": 0.377, "150 K": 0.492, "200 K": 0.572, "250 K": 0.629, "300 K": 0.669, "400 K": 0.719, "500 K": 0.747, "600 K": 0.764}}, "dielectric_response": {"method": "Perturbation theory in r²SCAN+rVV10 by our DFT code, on a shifted 2×2×2 mesh, with the ions' part from the harmonic modes at Γ. One soft mode can dominate that part in a cell.", "known_error": "These weren't themselves checked against measurements. In 356 oxide cells both constants were a median 2% above those of a method in VASP, whose static constant erred by about 25% against measured oxides. That one was 1.6 to 1.8 times too high for five of nine films with much La or Zr, and only 0.4 to 0.6 of the four highest measured constants, those of Nb₂O₅, SrTa₂O₆, LaLuO₃ and a bismuth borate.", "electronic_dielectric_constant": 3.77, "static_dielectric_constant": 17.2, "mean_born_charges_e": {"Hf": 4.72, "O": -2.34, "Sr": 2.58, "Ta": 4.93}}, "run_times": ["r²SCAN+rVV10 relaxation, perturbation theory with a field and Allen–Feldman sums in our DFT code (101 atoms): 861 s on 16 vCPUs (AMD EPYC)."]}